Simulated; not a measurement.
{"formula": "LaGaTiO5", "space_group": "C2/c", "property": "Seebeck coefficient against doping and temperature", "of": {"carriers": "electrons"}, "method": {"name": "Boltzmann equation at a constant relaxation time, on r²SCAN's bands with spin–orbit coupling", "program": "The DFT code and BoltzTraP2 26.3.1", "known_error": "In our only tests with gaps over 1 eV in r²SCAN, on three oxides and TiCoSb, whose gaps reach 2.2 eV, it fell short of all 14 measured coefficients, typically by a third."}, "notes": ["BoltzTraP2 interpolated the bands from 300 k-points that symmetry leaves distinct, and misses further points near the edges by about 2 meV.", "Each mass is that of one parabolic band with as many electrons and the same conductivity or Seebeck coefficient.", "The values without an axis are for grains of all orientations side by side. In so low a symmetry the axes are the conductivity's principal ones, which are found anew at each doping and temperature.", "While one sign of carrier conducts, the coefficient depends on how the relaxation time changes with energy, and not on its length. The second set of values has scattering in proportion to the density of states, which in doped crystals missed measurements by more, nearly always falling short, and sometimes had the wrong sign.", "Doping only moves the Fermi level in the static crystal's bands, which is crude at 10²¹ per cm³. Phonon drag and polarons are left out, and whether the crystal can be so doped or so heated isn't calculated.", "The remaining notes are on the crystal's structure and ground state.", "In a wide-gap oxide of Ti, V, Nb, Ta, Mo or W, the gap in r²SCAN is typically 0 to 15% below the measured edge of absorption, by our tests."], "caution": "Some of these results are doubtful; see the notes after them.", "structure": {"cell": {"a": 6.709, "b": 9.115, "c": 7.216, "beta": 112.3}, "sites": [["La", "4e", 0, 0.3304, 0.25], ["Ga", "4e", 0, 0.6842, 0.25], ["Ti", "4a", 0, 0, 0], ["O", "4e", 0, 0.0655, 0.25], ["O", "8f", 0.1034, 0.2029, 0.5965], ["O", "8f", 0.1937, 0.4435, 0.9256]], "relaxed_in": "r²SCAN", "starting_structure": "a calculated one from the Alexandria database"}, "values": {"net_doping_per_cm3": [1e+18, 1e+19, 1e+20, 1e+21], "seebeck_coefficient_microvolt_per_K": {"300 K": [-595, -400, -227, -132], "600 K": [-762, -564, -371, -199], "900 K": [-825, -627, -430, -239]}, "seebeck_coefficient_with_scattering_by_density_of_states_microvolt_per_K": {"300 K": [-489, -293, -114, -18], "600 K": [-626, -428, -236, -87], "900 K": [-712, -514, -318, -145]}, "seebeck_coefficient_by_axis_microvolt_per_K": {"best conducting": {"300 K": [-614, -419, -247, -144], "600 K": [-778, -580, -385, -206], "900 K": [-831, -633, -435, -242]}, "second": {"300 K": [-556, -360, -179, -81], "600 K": [-704, -506, -314, -157], "900 K": [-785, -586, -390, -209]}, "third": {"300 K": [-557, -361, -185, -79], "600 K": [-714, -516, -324, -170], "900 K": [-818, -620, -424, -249]}}, "conductivity_over_relaxation_time_1e18_per_ohm_m_s": {"300 K": [0.017, 0.17, 1.5, 12], "600 K": [0.012, 0.12, 1.2, 10], "900 K": [0.0095, 0.094, 0.94, 8.8]}, "conductivity_over_relaxation_time_by_axis_1e18_per_ohm_m_s": {"best conducting": {"300 K": [0.033, 0.33, 3.2, 29], "600 K": [0.028, 0.28, 2.7, 26], "900 K": [0.023, 0.23, 2.3, 22]}, "second": {"300 K": [0.01, 0.099, 0.85, 3.8], "600 K": [0.0045, 0.045, 0.43, 3.0], "900 K": [0.0029, 0.029, 0.28, 2.4]}, "third": {"300 K": [0.0068, 0.067, 0.57, 2.9], "600 K": [0.0032, 0.032, 0.3, 2.2], "900 K": [0.0022, 0.022, 0.22, 1.9]}}, "fermi_level_above_the_conduction_band_bottom_eV": {"300 K": [-0.11, -0.05, 0.02, 0.12], "600 K": [-0.3, -0.18, -0.06, 0.08], "900 K": [-0.53, -0.35, -0.17, 0.02]}, "conductivity_mass_in_electron_masses": {"300 K": [1.7, 1.7, 1.8, 2.4], "600 K": [2.4, 2.4, 2.4, 2.7], "900 K": [3.0, 3.0, 3.0, 3.2]}, "seebeck_mass_in_electron_masses": {"300 K": [2.2, 2.2, 2.6, 5.1], "600 K": [4.0, 4.0, 4.1, 4.8], "900 K": [4.3, 4.4, 4.4, 4.5]}, "highest_power_factor_over_relaxation_time_1e10_W_per_m_K2_s": {"300 K": 20, "600 K": 41, "900 K": 50}, "doping_at_that_power_factor_per_cm3": {"300 K": 1e+21, "600 K": 1e+21, "900 K": 1e+21}, "seebeck_coefficient_at_that_power_factor_microvolt_per_K": {"300 K": -132, "600 K": -199, "900 K": -239}, "gap_of_these_bands_eV": 3.35}, "ground_state": {"method": "r²SCAN", "program": "dft", "energy_above_hull_meV_per_atom": 30, "magnetic_order": "none"}, "notes_on_the_results": {"notes": ["The bands have a gap of 3.35 eV, against a gap of 3.35 eV without spin–orbit coupling. r²SCAN puts empty f bands too low and filled ones too high, so these results would be unreliable if the narrow f bands of La lay near a band edge, which this calculation doesn't tell.", "Within 0.3 eV of their bottom, the conduction bands have minima at Γ (one valley), at Γ (one valley, 0.14 eV higher) and at Γ (one valley, 0.23 eV higher).", "The highest power factor is sought among the dopings of 10¹⁷ to 10²¹ per cm³ that give the coefficient the carriers' own sign, and leave the Fermi level within 0.5 eV of the gap. At 300, 600 and 900 K it is still rising at one of those limits."]}, "run_times": {"this_property": ["r²SCAN+SOC single point with band energies, 3 runs (16 atoms, 48 k-points): from 10 s (bands at 5 k-points) to 52 s (bands at 264 k-points) on 16 vCPUs (AMD EPYC), summing to 84 s.", "BoltzTraP2, band interpolation and Boltzmann transport (16 atoms, 16 bands, 300 irreducible k-points): 10 s on 4 vCPUs (AMD EPYC).", "BoltzTraP2, band interpolation and search for valleys (16 atoms, 16 bands, 300 irreducible k-points): 4 s on 4 vCPUs (AMD EPYC).", "Together these used 23 vCPU-minutes."]}}